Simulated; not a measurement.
{"formula": "SrZrV2O8", "space_group": "C2/m", "property": "Seebeck coefficient against doping and temperature", "of": {"carriers": "electrons"}, "method": {"name": "Boltzmann equation at a constant relaxation time, on HSE06's bands with spin–orbit coupling, as our own script fitted them to its levels and r²SCAN's", "program": "The DFT code and BoltzTraP2 26.3.1", "known_error": "In our only tests with gaps over 1 eV in r²SCAN, on three oxides and TiCoSb, whose gaps reach 2.2 eV, it fell short of all 14 measured coefficients, typically by a third."}, "notes": ["BoltzTraP2 interpolated the bands from 156 k-points that symmetry leaves distinct, and misses further points near the edges by about 1 meV.", "Each mass is that of one parabolic band with as many electrons and the same conductivity or Seebeck coefficient.", "While one sign of carrier conducts, the coefficient depends on how the relaxation time changes with energy, and not on its length. The second set of values has scattering in proportion to the density of states, which in doped crystals missed measurements by more, nearly always falling short, and sometimes had the wrong sign.", "The highest power factor is sought among the dopings of 10¹⁷ to 10²¹ per cm³ that give the coefficient the carriers' own sign, and leave the Fermi level within 0.5 eV of the gap.", "Doping only moves the Fermi level in the static crystal's bands, which is crude at 10²¹ per cm³. Phonon drag and polarons are left out, and whether the crystal can be so doped or so heated isn't calculated.", "The remaining notes are on the crystal's structure and ground state.", "In our tests on thirteen oxides of pentavalent V, the gap in r²SCAN was from 13% narrower than the measured one to 30% wider, and more often wider."], "caution": "Some of these results are doubtful; see the notes after them.", "structure": {"cell": {"a": 8.75, "b": 5.747, "c": 7.368, "beta": 91.09}, "sites": [["Sr", "2a", 0, 0, 0], ["Zr", "2c", 0, 0, 0.5], ["V", "4i", 0.3661, 0, 0.7278], ["O", "4i", 0.2318, 0, 0.5587], ["O", "4i", 0.2865, 0, 0.9282], ["O", "8j", 0.025, 0.2457, 0.2911]], "relaxed_in": "r²SCAN", "starting_structure": "a calculated one, made by putting other elements into a structure from the Materials Project or the Crystallography Open Database and relaxing it with the learned potential PET-OMat"}, "values": {"net_doping_per_cm3": [1e+18, 1e+19, 1e+20, 1e+21], "seebeck_coefficient_microvolt_per_K": {"300 K": [-535, -339, -159, -34], "600 K": [-624, -426, -233, -66], "900 K": [-671, -473, -277, -97]}, "seebeck_coefficient_with_scattering_by_density_of_states_microvolt_per_K": {"300 K": [-474, -280, -110, -25], "600 K": [-575, -378, -191, -39], "900 K": [-627, -429, -235, -57]}, "seebeck_coefficient_by_axis_microvolt_per_K": {"best conducting": {"300 K": [-538, -342, -162, -34], "600 K": [-627, -429, -236, -63], "900 K": [-670, -472, -275, -89]}, "second": {"300 K": [-539, -343, -163, -36], "600 K": [-630, -432, -239, -75], "900 K": [-679, -481, -285, -110]}, "third": {"300 K": [-501, -304, -115, 3], "600 K": [-566, -368, -171, -23], "900 K": [-612, -413, -218, -67]}}, "conductivity_over_relaxation_time_1e18_per_ohm_m_s": {"300 K": [0.024, 0.24, 2.3, 19], "600 K": [0.022, 0.22, 2.1, 17], "900 K": [0.019, 0.19, 1.9, 15]}, "conductivity_over_relaxation_time_by_axis_1e18_per_ohm_m_s": {"best conducting": {"300 K": [0.04, 0.4, 3.9, 33], "600 K": [0.037, 0.37, 3.7, 30], "900 K": [0.033, 0.33, 3.2, 25]}, "second": {"300 K": [0.026, 0.26, 2.6, 22], "600 K": [0.025, 0.25, 2.4, 21], "900 K": [0.022, 0.22, 2.2, 18]}, "third": {"300 K": [0.0066, 0.064, 0.53, 1.1], "600 K": [0.0041, 0.04, 0.35, 1.1], "900 K": [0.0027, 0.026, 0.24, 1.1]}}, "fermi_level_above_the_conduction_band_bottom_eV": {"300 K": [-0.1, -0.03, 0.04, 0.24], "600 K": [-0.25, -0.13, 0.0, 0.23], "900 K": [-0.43, -0.25, -0.06, 0.19]}, "conductivity_mass_in_electron_masses": {"300 K": [1.2, 1.2, 1.2, 1.5], "600 K": [1.3, 1.3, 1.3, 1.6], "900 K": [1.5, 1.5, 1.5, 1.9]}, "seebeck_mass_in_electron_masses": {"300 K": [1.4, 1.4, 1.4, 1.1], "600 K": [1.4, 1.4, 1.4, 1.1], "900 K": [1.3, 1.3, 1.3, 1.2]}, "highest_power_factor_over_relaxation_time_1e10_W_per_m_K2_s": {"300 K": 6.0, "600 K": 14, "900 K": 19}, "doping_at_that_power_factor_per_cm3": {"300 K": 2e+20, "600 K": 3e+20, "900 K": 4e+20}, "seebeck_coefficient_at_that_power_factor_microvolt_per_K": {"300 K": -131, "600 K": -161, "900 K": -173}, "gap_of_these_bands_eV": 4.49}, "ground_state": {"method": "r²SCAN", "program": "dft", "energy_above_hull_meV_per_atom": 4, "magnetic_order": "none"}, "notes_on_the_results": {"notes": ["The bands are r²SCAN's, corrected by a fit to HSE06's own levels at 45 k-points. Near the edges the fit misses a point that is left out of it by about 2 meV, on average.", "The bands have a gap of 4.49 eV, against a gap of 3.37 eV in r²SCAN with spin–orbit coupling.", "Within 0.3 eV of their bottom, the conduction bands have minima at Γ (one valley).", "The values without an axis are for grains of all orientations side by side. In so low a symmetry the axes are the conductivity's principal ones, which are found anew at each doping and temperature. It can conduct under 5% as well along the third as it does at best, so the coefficient there is of little use."]}, "run_times": {"this_property": ["r²SCAN+SOC single point with band energies, 4 runs (12 atoms, 48 k-points): from 6 s (bands at 7 k-points) to 36 s (bands at 121 k-points) on 16 vCPUs, summing to 70 s.", "Gaussian-process model of a hybrid's correction to the bands, 3 runs: 1 to 2 s each on 4 vCPUs (AMD EPYC), summing to 5 s.", "HSE06+SOC single point with band energies, 2 runs (12 atoms, 24 k-points, light settings): 64 s (bands at 15 k-points) and 90 s (bands at 19 k-points) on 16 vCPUs.", "BoltzTraP2, band interpolation and Boltzmann transport (12 atoms, 13 bands, 156 irreducible k-points): 4 s on 4 vCPUs (AMD EPYC).", "BoltzTraP2, band interpolation and search for valleys (12 atoms, 13 bands, 156 irreducible k-points): 2 s on 4 vCPUs (AMD EPYC).", "Together these used 60 vCPU-minutes."]}}